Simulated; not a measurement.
{"series": "A radical breaks one of a surface atom's bonds (the etchant: I; the surface: Ge(100)-(2×1), with one H on each dimer atom; the site: 1; the atom's end groups at first: I; the atom that the radical attacks: the reacting one; the kind of bond: one to the solid; the earlier steps' gas: HI)", "what_changes": "the number of earlier steps on that atom, and where an atom has unlike bonds the one that breaks", "about": "These values are gathered from the members' own records, and the series may have further members that aren't given here. A pair of members is compared in the methods that have both. The methods disagree on it if two put it in opposite orders, each by more than any stated margin, and it's otherwise too close to tell if one is within that margin. Signs are counted likewise. A percentage is null where the mean size is within the margin. Agreement between methods doesn't show that they're right.", "quantities": [{"quantity": "the adsorption energy, in eV", "methods_and_checks": [{"for": ["0, (*Ge)₂(*GeH)GeI, bond to *Ge (a back bond)", "0, (*Ge)₂(*GeH)GeI, bond to *GeH (a dimer bond)"], "about": "Plane-wave PAW DFT on slabs in the DFT code, with no zero-point terms. A learned potential proposed the structures, r²SCAN+rVV10 converged them, and any other method is a single point on those. For five abstractions of H from silanes and germane by H or Br atoms in the gas, whose measured activation energies are 0.03 to 0.22 eV, r²SCAN+rVV10 and HSE06-D3(BJ) gave no barrier, and CCSD(T) on r²SCAN+rVV10's paths was 67% too low, so all missed our mark. The highest step of one atom's removal didn't predict the measured activation energies of eight whole etches of Si and SiO₂, and missed our mark. Three of those, all by halogens or their atoms, had a stage for which no path to a stable product was found, and the other five were off by 0.8 eV on average (about 80%). RPBE has no dispersion term, so can put a state that dispersion binds, as it does a large adsorbed molecule, far too high. The methods' agreement is therefore also counted without it."}, {"for": ["1, (*Ge)₂GeI₂, bond to *Ge (a back bond)"], "about": "Plane-wave PAW DFT on slabs in the DFT code, with no zero-point terms. A learned potential proposed the structures, r²SCAN+rVV10 converged them, and any other method is a single point on those. For five abstractions of H from silanes and germane by H or Br atoms in the gas, whose measured activation energies are 0.03 to 0.22 eV, r²SCAN+rVV10 and HSE06-D3(BJ) gave no barrier, and CCSD(T) on r²SCAN+rVV10's paths was 67% too low, so all missed our mark. The highest step of one atom's removal didn't predict the measured activation energies of eight whole etches of Si and SiO₂, and missed our mark. Three of those, all by halogens or their atoms, had a stage for which no path to a stable product was found, and the other five were off by 0.8 eV on average (about 80%). RPBE has no dispersion term, so can put a state that dispersion binds, as it does a large adsorbed molecule, far too high. The methods' agreement is therefore also counted without it. A value “on a cluster” is a hybrid's on the slab, corrected to the named method on a cluster that is cut from it, and so isn't independent of that hybrid's."}], "members": [{"member": "0, (*Ge)₂(*GeH)GeI, bond to *Ge (a back bond)", "note": "Its own record lists a doubt. One of its states has partly filled levels, and so no true spin state. Here the adsorbed radical has already lost most of its spin, and so is chemically bound.", "r²SCAN+rVV10": -0.84, "HSE06-D3(BJ)": -0.79, "rev-vdW-DF2": -1.07, "RPBE": -0.42}, {"member": "0, (*Ge)₂(*GeH)GeI, bond to *GeH (a dimer bond)", "note": "Its own record lists a doubt. A search for the etchant's first reaction there has a record of its own. Here the adsorbed radical has already lost most of its spin, and so is chemically bound.", "r²SCAN+rVV10": -0.84, "HSE06-D3(BJ)": -0.79, "rev-vdW-DF2": -1.07, "RPBE": -0.42}, {"member": "1, (*Ge)₂GeI₂, bond to *Ge (a back bond)", "note": "Its own record lists a doubt. One of its states has partly filled levels, and so no true spin state.", "r²SCAN+rVV10": -0.69, "HSE06-D3(BJ)": -0.76, "rev-vdW-DF2": -0.74, "RPBE": -0.18, "ωB97M-V on a cluster": -0.57}], "agreement": {"margin": 0.03, "all methods but RPBE and ωB97M-V on a cluster": {"on_each_member's_sign": {"agree": 3, "disagree": 0}, "on_each_pair's_order": {"agree": 0, "disagree": 0, "too_close_to_tell": 3}}, "all methods": {"on_each_member's_sign": {"agree": 3, "disagree": 0}, "on_each_pair's_order": {"agree": 0, "disagree": 0, "too_close_to_tell": 3}}, "HSE06-D3(BJ) against r²SCAN+rVV10": {"on_each_member's_sign": {"agree": 3, "disagree": 0}, "on_each_pair's_order": {"agree": 0, "disagree": 0, "too_close_to_tell": 3}, "mean_difference": 0.01, "mean_absolute_difference_as_percent_of_the_mean_size": 7.2, "mean_absolute_difference_in_changes_between_members_as_percent_of_their_mean_size": 80.0}, "rev-vdW-DF2 against r²SCAN+rVV10": {"on_each_member's_sign": {"agree": 3, "disagree": 0}, "on_each_pair's_order": {"agree": 2, "disagree": 0, "too_close_to_tell": 1}, "mean_difference": -0.17, "mean_absolute_difference_as_percent_of_the_mean_size": 21.5, "mean_absolute_difference_in_changes_between_members_as_percent_of_their_mean_size": 120.0}, "RPBE against r²SCAN+rVV10": {"on_each_member's_sign": {"agree": 3, "disagree": 0}, "on_each_pair's_order": {"agree": 2, "disagree": 0, "too_close_to_tell": 1}, "mean_difference": 0.45, "mean_absolute_difference_as_percent_of_the_mean_size": 57.0, "mean_absolute_difference_in_changes_between_members_as_percent_of_their_mean_size": 60.0}}}, {"quantity": "the reaction energy, in eV", "methods_and_checks": [{"for": ["0, (*Ge)₂(*GeH)GeI, bond to *GeH (a dimer bond)", "2, (*Ge)GeI₃, bond to *Ge (a back bond)"], "about": "Plane-wave PAW DFT on slabs in the DFT code, with no zero-point terms. A learned potential proposed the structures, r²SCAN+rVV10 converged them, and any other method is a single point on those. For five abstractions of H from silanes and germane by H or Br atoms in the gas, whose measured activation energies are 0.03 to 0.22 eV, r²SCAN+rVV10 and HSE06-D3(BJ) gave no barrier, and CCSD(T) on r²SCAN+rVV10's paths was 67% too low, so all missed our mark. The highest step of one atom's removal didn't predict the measured activation energies of eight whole etches of Si and SiO₂, and missed our mark. Three of those, all by halogens or their atoms, had a stage for which no path to a stable product was found, and the other five were off by 0.8 eV on average (about 80%). RPBE has no dispersion term, so can put a state that dispersion binds, as it does a large adsorbed molecule, far too high. The methods' agreement is therefore also counted without it."}, {"for": ["1, (*Ge)₂GeI₂, bond to *Ge (a back bond)"], "about": "Plane-wave PAW DFT on slabs in the DFT code, with no zero-point terms. A learned potential proposed the structures, r²SCAN+rVV10 converged them, and any other method is a single point on those. For five abstractions of H from silanes and germane by H or Br atoms in the gas, whose measured activation energies are 0.03 to 0.22 eV, r²SCAN+rVV10 and HSE06-D3(BJ) gave no barrier, and CCSD(T) on r²SCAN+rVV10's paths was 67% too low, so all missed our mark. The highest step of one atom's removal didn't predict the measured activation energies of eight whole etches of Si and SiO₂, and missed our mark. Three of those, all by halogens or their atoms, had a stage for which no path to a stable product was found, and the other five were off by 0.8 eV on average (about 80%). RPBE has no dispersion term, so can put a state that dispersion binds, as it does a large adsorbed molecule, far too high. The methods' agreement is therefore also counted without it. A value “on a cluster” is a hybrid's on the slab, corrected to the named method on a cluster that is cut from it, and so isn't independent of that hybrid's."}], "members": [{"member": "0, (*Ge)₂(*GeH)GeI, bond to *GeH (a dimer bond)", "note": "Its value was withheld. A search for the etchant's first reaction there has a record of its own."}, {"member": "1, (*Ge)₂GeI₂, bond to *Ge (a back bond)", "note": "Its own record lists a doubt. One of its states has partly filled levels, and so no true spin state.", "r²SCAN+rVV10": -0.92, "HSE06-D3(BJ)": -0.92, "rev-vdW-DF2": -1.02, "RPBE": -0.61, "ωB97M-V on a cluster": -0.73}, {"member": "2, (*Ge)GeI₃, bond to *Ge (a back bond)", "note": "Its own record lists a doubt. Earlier steps left its group in a pit, and the value includes the relief of any strain there.", "r²SCAN+rVV10": -0.5, "HSE06-D3(BJ)": -0.05, "rev-vdW-DF2": -0.73, "RPBE": -1.86}], "agreement": {"margin": 0.03, "all methods but RPBE and ωB97M-V on a cluster": {"on_each_member's_sign": {"agree": 2, "disagree": 0}, "on_each_pair's_order": {"agree": 1, "disagree": 0}}, "all methods": {"on_each_member's_sign": {"agree": 2, "disagree": 0}, "on_each_pair's_order": {"agree": 0, "disagree": 1}}, "HSE06-D3(BJ) against r²SCAN+rVV10": {"on_each_member's_sign": {"agree": 2, "disagree": 0}, "on_each_pair's_order": {"agree": 1, "disagree": 0}, "mean_difference": 0.225, "mean_absolute_difference_as_percent_of_the_mean_size": 31.7, "mean_absolute_difference_in_changes_between_members_as_percent_of_their_mean_size": 107.1}, "rev-vdW-DF2 against r²SCAN+rVV10": {"on_each_member's_sign": {"agree": 2, "disagree": 0}, "on_each_pair's_order": {"agree": 1, "disagree": 0}, "mean_difference": -0.165, "mean_absolute_difference_as_percent_of_the_mean_size": 23.2, "mean_absolute_difference_in_changes_between_members_as_percent_of_their_mean_size": 31.0}, "RPBE against r²SCAN+rVV10": {"on_each_member's_sign": {"agree": 2, "disagree": 0}, "on_each_pair's_order": {"agree": 0, "disagree": 1}, "mean_difference": -0.525, "mean_absolute_difference_as_percent_of_the_mean_size": 117.6, "mean_absolute_difference_in_changes_between_members_as_percent_of_their_mean_size": 397.6}}}]}